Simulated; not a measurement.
{"material": "amorphous Ti₇₄Al₂₆ oxide", "family": "amorphous high-κ oxides", "design": {"base": "Ti", "second": "Al", "second_percent": 26, "third": null, "third_percent": 0, "fourth": null, "fourth_percent": 0, "nitrogen": 0}, "nominal_atomic_percent": {"Al": 9.06, "O": 65.16, "Ti": 25.78}, "method": "One cell of this glass, which learned potentials quenched from the melt and DFT then relaxed. One cell's values scatter about the glass's. Springs kept the hot anions from pairing. So fast a quench leaves more disorder than a real glass has, and the composition may really crystallise or unmix. VASP then calculated the cells in r²SCAN+rVV10 at one k-point, without spin. A cell counts as relaxed if no force is over 0.15 eV/Å. A learned potential proposes how the ions follow a strain or a field, and directions in which it slides are pinned. That can leave one cell's modulus a fifth too high. The moduli are Voigt's averages, an upper bound. Neighbours are counted within 1.32 times the cation's usual distance to its three nearest anions, and their means are over the cations. The mean bond length averages each kind of bond's median. The formation energy is from the elements' crystals and molecules, whose runs had their own cutoff and k-meshes, with no correction. The electrons' responses are plain r²SCAN's. The spectrum is of independent electrons on a finer mesh, with the empty bands raised by HSE06's shift. Tauc's line is fitted where α is 30,000 to 200,000 per cm, and no gap is given where it ends well below the cells' lowest transitions. The index is at 633 nm, from ε∞ in a finite field, with that spectrum's dispersion.", "check_against_measurements": {"summary": "Against measurements on dense films and bulk glasses of oxides and oxynitrides, this method's mean error, and its root-mean-square error in a change, were: density 1% low and 5% (45 cases); Young's modulus 18% low and 21% (29 cases); index 1% high and 3% (34 cases); dielectric constant κ 3% low and 37% (76 cases); Tauc gap 13% low and 23% (31 cases, and 1 with no value). Over amorphous materials of all sorts, they were 1% high and 2% for 50 bond lengths, and 1% high and 13% for 53 coordination numbers. No formation energy or thermal conductivity was compared.", "properties": {"density": {"bar": "met", "least_change_taken_as_resolved": "12%"}, "Young's modulus": {"bar": "missed, with an error in a change of 21% (23% among films), against a bar of 11% and 64% for predicting no change", "least_change_taken_as_resolved": "26%"}, "refractive index": {"bar": "missed, with an error in a change of 4.1% among films, against a bar of 3.5% and 19% for predicting no change", "least_change_taken_as_resolved": "7%"}, "dielectric constant κ": {"bar": "missed, with an error in a change of 37% (45% among films), against a bar of 15% and 90% for predicting no change", "least_change_taken_as_resolved": "57%"}, "Tauc gap": {"bar": "missed, with an error in a change of 23%, against a bar of 9% and 39% for predicting no change", "least_change_taken_as_resolved": "26%"}, "mean bond length": {"bar": "missed, with an error in a change of 2.7% among films, against a bar of 2% and 22% for predicting no change", "least_change_taken_as_resolved": "4%"}, "mean coordination number": {"bar": "missed, with an error in a change of 13% (15% among films), against a bar of 10% and 69% for predicting no change", "least_change_taken_as_resolved": "17%"}}}, "atoms_in_the_cell": {"Al": 10, "O": 67, "Ti": 26}, "density_g_per_cm3": 3.847, "youngs_modulus_gpa": 161.461, "mean_coordination": 5.639, "mean_bond_length_angstrom": 1.934, "formation_energy_ev_per_atom": -3.271, "bulk_modulus_gpa": 135.207, "shear_modulus_gpa": 62.054, "failures": [], "structure_from_the_learned_potential": {"cubic_cell_side_angstrom": 10.358, "positions_angstrom": {"Al": [[6.169, 8.914, 5.317], [6.61, 6.137, 6.566], [1.453, 3.732, 9.156], [5.005, 0.48, 2.836], [2.364, 1.587, 0.865], [4.613, 9.971, 10.04], [4.202, 10.08, 7.016], [0.116, 3.12, 3.115], [7.338, 3.361, 2.435], [2.763, 6.409, 0.089]], "O": [[8.152, 0.767, 0.158], [6.399, 6.409, 10.232], [1.412, 2.519, 2.122], [5.46, 1.204, 9.764], [0.965, 9.326, 9.001], [4.995, 9.707, 1.441], [7.466, 8.504, 1.474], [9.165, 0.852, 5.445], [0.331, 4.883, 3.338], [5.738, 4.271, 2.616], [2.497, 7.174, 3.75], [2.948, 4.474, 3.331], [3.725, 1.716, 2.338], [9.453, 6.512, 1.421], [7.397, 4.881, 7.764], [5.127, 3.075, 7.054], [10.242, 1.026, 7.659], [9.126, 5.021, 9.432], [2.391, 7.083, 6.225], [4.207, 7.63, 0.087], [8.353, 9.723, 8.251], [7.549, 2.018, 7.998], [2.349, 9.678, 6.917], [8.903, 9.861, 3.318], [6.302, 8.994, 9.808], [1.587, 0.148, 1.887], [4.368, 8.92, 5.658], [1.515, 7.525, 0.694], [9.821, 9.167, 0.927], [4.96, 6.123, 7.551], [6.883, 7.574, 7.669], [3.524, 1.737, 4.883], [2.572, 6.791, 8.661], [1.342, 2.041, 9.681], [5.864, 3.691, 9.443], [0.338, 3.799, 7.775], [3.503, 9.931, 3.545], [2.875, 0.124, 10.152], [3.689, 1.281, 7.842], [0.319, 5.49, 5.638], [6.249, 10.027, 3.916], [1.247, 9.966, 4.524], [3.76, 5.266, 0.926], [10.122, 7.677, 3.961], [8.899, 3.577, 6.111], [3.517, 2.876, 0.236], [7.667, 3.511, 0.651], [1.294, 5.154, 10.188], [8.842, 2.401, 2.972], [6.488, 1.699, 2.583], [7.99, 9.051, 5.808], [8.822, 7.685, 9.435], [8.018, 4.733, 3.479], [4.354, 9.059, 8.439], [10.33, 8.64, 6.551], [8.471, 6.388, 6.122], [6.031, 7.118, 5.177], [1.782, 2.09, 6.837], [2.952, 4.573, 5.787], [6.316, 4.73, 5.405], [0.017, 6.707, 8.007], [3.029, 4.04, 8.31], [0.815, 2.286, 4.539], [6.999, 1.877, 5.308], [6.019, 10.286, 6.728], [7.866, 7.059, 3.518], [5.327, 6.947, 2.68]], "Ti": [[3.995, 3.906, 1.985], [9.869, 9.411, 4.881], [7.769, 0.956, 3.768], [1.602, 0.729, 8.264], [3.238, 5.717, 7.277], [10.345, 2.292, 6.321], [4.413, 2.731, 9.007], [7.245, 4.935, 9.722], [9.024, 8.063, 2.395], [10.158, 6.365, 10.161], [7.756, 0.434, 6.861], [8.781, 7.987, 7.51], [5.411, 7.59, 8.826], [6.895, 3.296, 6.402], [6.41, 5.875, 3.743], [5.657, 7.938, 1.278], [1.495, 8.089, 7.576], [1.283, 9.3, 0.54], [2.791, 8.729, 4.691], [2.167, 1.156, 3.53], [9.467, 5.063, 7.296], [3.425, 2.768, 6.283], [8.173, 9.29, 10.193], [9.333, 5.892, 4.33], [1.921, 5.545, 4.379], [7.132, 2.011, 9.837]]}}, "structure_relaxed_by_dft": {"cubic_cell_side_angstrom": 10.374, "positions_angstrom": {"Al": [[6.171, 8.937, 5.328], [6.623, 6.155, 6.573], [1.464, 3.748, 9.17], [5.016, 0.469, 2.832], [2.379, 1.599, 0.86], [4.636, 10.006, 10.057], [4.201, 10.095, 7.03], [0.109, 3.108, 3.115], [7.338, 3.37, 2.433], [2.759, 6.429, 0.104]], "O": [[8.163, 0.77, 0.155], [6.424, 6.424, 10.238], [1.412, 2.511, 2.123], [5.485, 1.217, 9.774], [0.967, 9.342, 9.028], [5.016, 9.724, 1.433], [7.476, 8.517, 1.461], [9.186, 0.836, 5.472], [0.314, 4.876, 3.342], [5.738, 4.276, 2.629], [2.493, 7.149, 3.768], [2.942, 4.416, 3.378], [3.723, 1.698, 2.347], [9.47, 6.532, 1.418], [7.408, 4.889, 7.758], [5.132, 3.072, 7.056], [10.262, 1.043, 7.682], [9.139, 5.036, 9.425], [2.4, 7.117, 6.261], [4.224, 7.62, 0.084], [8.368, 9.744, 8.258], [7.554, 2.011, 8.01], [2.353, 9.709, 6.975], [8.919, 9.884, 3.327], [6.315, 9.004, 9.815], [1.587, 0.147, 1.89], [4.361, 8.939, 5.664], [1.518, 7.551, 0.7], [9.827, 9.182, 0.928], [4.971, 6.143, 7.558], [6.901, 7.582, 7.681], [3.529, 1.705, 4.895], [2.575, 6.809, 8.687], [1.37, 2.06, 9.695], [5.873, 3.709, 9.438], [0.363, 3.813, 7.78], [3.506, 9.92, 3.523], [2.893, 0.135, 10.178], [3.703, 1.291, 7.856], [0.321, 5.482, 5.639], [6.257, 10.049, 3.925], [1.262, 9.962, 4.547], [3.722, 5.294, 0.99], [10.125, 7.69, 3.967], [8.911, 3.56, 6.142], [3.544, 2.896, 0.26], [7.668, 3.526, 0.65], [1.294, 5.17, 10.199], [8.841, 2.41, 2.976], [6.49, 1.705, 2.584], [8.0, 9.063, 5.81], [8.844, 7.708, 9.434], [8.022, 4.743, 3.486], [4.37, 9.087, 8.465], [10.345, 8.674, 6.57], [8.49, 6.392, 6.121], [6.052, 7.143, 5.182], [1.794, 2.087, 6.848], [2.938, 4.583, 5.826], [6.327, 4.744, 5.418], [0.026, 6.719, 7.997], [3.048, 4.064, 8.343], [0.81, 2.273, 4.537], [7.018, 1.886, 5.317], [6.024, 10.293, 6.736], [7.875, 7.069, 3.498], [5.338, 6.955, 2.682]], "Ti": [[3.989, 3.908, 2.004], [9.885, 9.424, 4.894], [7.773, 0.962, 3.774], [1.614, 0.733, 8.269], [3.241, 5.731, 7.3], [10.371, 2.294, 6.332], [4.425, 2.737, 9.027], [7.263, 4.95, 9.72], [9.023, 8.094, 2.391], [10.165, 6.375, 10.174], [7.766, 0.436, 6.864], [8.796, 8.003, 7.51], [5.417, 7.61, 8.835], [6.902, 3.308, 6.418], [6.414, 5.885, 3.752], [5.661, 7.943, 1.279], [1.492, 8.094, 7.602], [1.272, 9.321, 0.536], [2.798, 8.725, 4.673], [2.171, 1.139, 3.523], [9.496, 5.062, 7.285], [3.433, 2.763, 6.278], [8.188, 9.314, 10.195], [9.342, 5.911, 4.311], [1.91, 5.519, 4.395], [7.156, 2.025, 9.848]]}}, "run_times": ["melt and quench on the learned potential PET-MAD-S 1.6 (with VASP's single points, to correct its pressure), 6 runs (98 to 103 atoms): 6,592 to 8,913 s each on 4 vCPUs (AMD EPYC, Intel Xeon).", "r²SCAN+rVV10 relaxation in VASP, 6 runs (98 to 103 atoms): 722 to 7,305 s each on 16 vCPUs (AMD EPYC, Intel Xeon).", "r²SCAN response to a field in VASP, 4 runs (98 to 103 atoms): 730 to 1,692 s each on 16 vCPUs (AMD EPYC).", "r²SCAN+rVV10 force constants in VASP, 4 runs (98 to 103 atoms): 522 to 2,544 s each on 16 vCPUs (AMD EPYC, Intel Xeon).", "r²SCAN+rVV10 elastic constants in VASP, 6 runs (98 to 103 atoms): 2,215 to 3,541 s each on 16 vCPUs (AMD EPYC).", "HSE06 levels in VASP, 4 runs (98 to 103 atoms): 117 to 280 s each on 16 vCPUs (AMD EPYC).", "r²SCAN optical spectrum in VASP, 4 runs (98 to 103 atoms): 497 to 836 s each on 16 vCPUs (AMD EPYC)."]}